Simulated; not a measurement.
{"formula": "Ba2ZnSn7", "space_group": "P-4m2", "property": "orbital make-up of the electronic states", "method": {"name": "r²SCAN, with Löwdin's projections of the states", "program": "our DFT code", "known_error": "In our tests on 61 crystals, our DFT code and VASP agreed within 0.05 eV on a centre and 1 point on a share nine times in ten, but another choice of orbitals often changes a share by 10 to 60% of itself, and typically moves a centre by 0.1 eV, or by 0.3 for an early metal's d and 0.7 for a metal's p."}, "notes": ["Our DFT code projects the states on free atoms' orbitals, made orthogonal by Löwdin's method, and our own script averages over energy, so counts and shares are approximate.", "A shell's centre is the mean energy of the middle 80% of its filled states, over all its element's atoms, and its marks are the means around their 10% and 90% points. Its count includes its share of the bonds, so a formally empty shell has one too.", "In our tests against measurement (in arXiv:1505.05245 and arXiv:2007.11150), r²SCAN put the d states of Zn and Cd 1.6 to 3.2 eV too high.", "Energies are from the Fermi level, and states are counted down to −17 eV. A shell may have gaps between its marks, so its centre is a mean and needn't be a level. Weight in a distant band can pull a mark far out, and the centre too.", "Densities of states are of both spins, and are converged to about 5%, except beside narrow peaks and in dips. Those at the Fermi level are averaged over about 0.1 eV, so beside a steep edge they take in its tail.", "The rest of the states lies in shells that aren't named, such as most elements' outer s, or in no orbital, as between the atoms. Most metals' empty p shells aren't projected on, so their neighbours' counts and shares take in part of that weight.", "The empty d shell of Ba is projected on for the shares, and not for the counts.", "The d shell of Ba is wide enough to take in part of the neighbours' states, so its weight at the Fermi level can be too high.", "These states are calculated without spin–orbit coupling, which would split Ba 5p and Sn 5p.", "The remaining notes are on the crystal's structure and ground state.", "r²SCAN puts grey tin, the reference for Sn, about 0.1 eV per atom too far below white tin, the metal (against the real difference in Mehl et al., arXiv:2010.07168). So a metal's formation energy can be about 0.1 eV too high for each Sn atom, as our fit to measured intermetallics also finds, with a wide scatter. That changes its energy above the hull only where elemental Sn is a competing phase."], "caution": "The crystal's structure or ground state is in some doubt; see the notes after the results.", "values": {"filled_shells": {"Ba 5p": {"electrons_per_atom": 6.0, "centre_eV": -14.61, "lower_mark_eV": -14.7, "upper_mark_eV": -14.6}, "Zn 3d": {"electrons_per_atom": 10.0, "centre_eV": -7.46, "lower_mark_eV": -7.6, "upper_mark_eV": -7.3}, "Sn 5s": {"electrons_per_atom": 1.5, "centre_eV": -7.43, "lower_mark_eV": -10.0, "upper_mark_eV": -2.6}, "Sn 5p": {"electrons_per_atom": 2.9, "centre_eV": -3.05, "lower_mark_eV": -7.8, "upper_mark_eV": -0.7}}, "states_at_the_fermi_level_per_eV_per_atom": 0.39, "mean_states_per_eV_per_atom_in_ranges_from_the_fermi_level": {"−1.5 to 0 eV": 0.44, "−0.3 to 0 eV": 0.41, "0 to 0.3 eV": 0.41, "0 to 1.5 eV": 0.54}, "shares_at_the_fermi_level_percent": {"Sn 5p": 53, "Ba 5d": 17, "Sn 5s": 14, "the rest": 15}, "states_at_the_fermi_level_per_eV_per_atom_of_its_element": {"Ba 5d": 0.33, "Zn 3d": 0.004, "Sn 5s": 0.079, "Sn 5p": 0.3}}, "structure": {"cell": {"a": 5.468, "c": 10.48}, "sites": [["Ba", "2g", 0, 0.5, 0.2434], ["Zn", "1a", 0, 0, 0], ["Sn", "1b", 0.5, 0.5, 0], ["Sn", "1c", 0.5, 0.5, 0.5], ["Sn", "1d", 0, 0, 0.5], ["Sn", "2g", 0, 0.5, 0.6136], ["Sn", "2g", 0, 0.5, 0.8904]], "relaxed_in": "r²SCAN", "starting_structure": "a calculated one from the Alexandria database"}, "ground_state": {"method": "r²SCAN", "program": "our DFT code", "energy_above_hull_meV_per_atom": 112, "magnetic_order": "none"}, "notes_on_the_results": {"notes": ["Within 1.5 eV of the Fermi level the density of states, per eV and atom and averaged over about 0.1 eV, is highest (0.70) at +1.25 eV. Within 1.5 eV of the Fermi level it is lowest (0.30) at −0.65 eV.", "The remaining notes are on the crystal's structure and ground state.", "The crystal's relaxation moved far from the starting structure."]}, "run_times": {"this_property": ["Our DFT code, r²SCAN single point with density of states, 2 runs (10 atoms, 196 k-points, 1,008-point k-mesh for the density of states): 28 to 91 s each on 16 vCPUs.", "Of these, the runs added for the analysis of the shells (methods run: r²SCAN) used 24 vCPU-minutes.", "Of these, the runs added for the analysis of the Fermi level (methods run: r²SCAN) used 7.5 vCPU-minutes.", "A calculation may also rest on runs that weren't added for it."]}}